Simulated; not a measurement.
{"formula": "Y2O3", "space_group": "Pnma", "property": "point defect", "of": {"defect": "interstitial O"}, "method": {"name": "HSE06 supercell at one k-point, with the atoms held where r²SCAN left them after a search in PBEsol, and corrected for its size", "program": "VASP 6.6.1, with our DFT code for the band gap and the permittivities, and pydefect 0.10.1 for the correction", "known_error": "This sort of defect wasn't checked systematically, but donors' levels deeper than 0.1 eV were 0.3 eV from measured ones on average, and anion vacancies' 0.5 eV."}, "notes": ["Charges from 0 to −2 were calculated, in a supercell of 120 atoms whose images lie 11.6 Å apart. There, at one mean-value k-point, away from Γ, VASP relaxed eleven defect structures with PBEsol, and then, with r²SCAN, the best at each charge that the defect held. A relaxation stops, often at its first step in the second functional, once it is predicted to gain under 4 meV more in the first or 8 meV in the second, and that gain is counted. One that runs out of steps may have up to 50 meV left. The size correction (after Kumagai and Oba) uses a static permittivity of 20 to 31 by axis.", "Only its likeliest places were calculated, so a lower one may have been missed. Only the nearest neighbours are listed, so longer bonds may be left out.", "The remaining notes are on the crystal's structure and ground state.", "The gap in r²SCAN is typically 20 to 30% too narrow, by our tests."], "caution": "Some of these results are doubtful; see the notes after them.", "values": {"host_band_gap_eV": 4.28, "stable_charges": [0, -2], "further_charges_may_be_stable": true, "transition_levels": [{"charges": "0/-2", "above_valence_band_eV": 1.69, "below_conduction_band_eV": 2.59}]}, "structure": {"cell": {"a": 5.975, "b": 3.315, "c": 12.926}, "sites": [["Y", "4c", 0.1822, 0.25, 0.198], ["Y", "4c", 0.2594, 0.25, 0.9492], ["O", "4c", 0.0255, 0.25, 0.3916], ["O", "4c", 0.1287, 0.25, 0.7806], ["O", "4c", 0.3614, 0.25, 0.5631]], "relaxed_in": "r²SCAN", "starting_structure": "a calculated one from the Materials Cloud three-dimensional crystals database, as copied in the data set Massive Atomic Diversity"}, "ground_state": {"method": "r²SCAN", "program": "our DFT code", "energy_above_hull_meV_per_atom": 101, "magnetic_order": "none"}, "notes_on_the_results": {"notes": ["VASP then ran HSE06 on four of the defect's structures and on the perfect cell, with the atoms held. Those are the states that were stable in r²SCAN or might become so, and the hybrid hasn't tested any other charge. The valence-band top is the perfect cell's highest level, moved by r²SCAN's step from its k-point to the true top, and the gap of 4.3 eV is HSE06's by our DFT code.", "As the Fermi level rises through the gap, the defect's charge goes from 0 to −2. (0/−2) lies 1.69 eV above the valence-band top and 2.59 eV below the conduction-band bottom. It takes more than one electron at once (negative U), and there the charge −1 lies 0.44 eV higher. No positive state was found to be stable in the gap.", "Counting from the valence-band top, the study from r²SCAN's energies, in the same gap, has (0/−2) at 1.71 eV.", "At a charge of −2, it has 4 Y at 2.09 to 2.39 Å and 1 O at 2.50 Å, and one O atom has moved 1.5 Å away from it. At a charge of 0, it has 1 O at 1.47 Å, and one O atom has moved 0.7 Å away from it.", "At a charge of 0, HSE06 leaves a force of 1.2 eV/Å, net of any in the perfect cell, on an atom, so that state might gain up to some tenths of an eV by relaxing.", "No run was made at a positive charge, since the search stops where PBEsol shows no level of the defect's own for more holes, so such a state isn't ruled out.", "HSE06 often makes so wide a gap too narrow, by a few tenths of an eV or, in the widest, by over 2 eV, so levels may lie further from one edge or both than is given, and one just inside the true gap may be missed.", "The remaining notes are on the crystal's structure and ground state.", "The crystal lies 101 meV per atom above another structure of this formula, a measured one (COD 1513300) in space group Ia-3."]}, "run_times": {"this_property": ["Our DFT code, r²SCAN single point (20 atoms, 36 k-points): 11 s on 4 vCPUs (AMD EPYC).", "Our DFT code, HSE06 single point with band energies (20 atoms, 24 k-points, bands at 2 k-points): 54 s on 16 vCPUs (AMD EPYC).", "Our DFT code, r²SCAN single point with band energies (20 atoms, 135 k-points, bands at 4 k-points): 18 s on 4 vCPUs (AMD EPYC).", "Our DFT code, r²SCAN DFPT Γ-point phonons, permittivity and Born charges with their ground state (20 atoms, 36 k-points, further k-points of its own for the field's response): 48 s on 16 vCPUs (AMD EPYC).", "pydefect, finite-size charge corrections, 20 runs: 2 to 5 s each on 4 vCPUs (AMD EPYC), summing to 59 s.", "Its runs, timed or not, include those on the perfect crystal, and the semilocal search for the defect's structures."]}}